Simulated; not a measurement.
{"formula": "Ce4Mo4Al7C3", "space_group": "P-1", "property": "orbital make-up of the electronic states", "method": {"name": "r²SCAN, with Löwdin's projections of the states", "program": "our DFT code", "known_error": "In our tests on 61 crystals, our DFT code and VASP agreed within 0.05 eV on a centre and 1 point on a share nine times in ten, but another choice of orbitals often changes a share by 10 to 60% of itself, and typically moves a centre by 0.1 eV, or by 0.3 for an early metal's d and 0.7 for a metal's p."}, "notes": ["Our DFT code projects the states on free atoms' orbitals, made orthogonal by Löwdin's method, and our own script averages over energy, so counts and shares are approximate.", "A shell's centre is the mean energy of the middle 80% of its filled states, over all its element's atoms, and its marks are the means around their 10% and 90% points. Its count includes its share of the bonds, so a formally empty shell has one too.", "Energies are from the Fermi level, and states are counted down to −12 eV, or −17 for Ce 5d, Mo 4d, Al 3p and C 2p. A shell may have gaps between its marks, so its centre is a mean and needn't be a level. Weight in a distant band can pull a mark far out, and the centre too.", "Densities of states are of both spins, and are converged to about 5%, except beside narrow peaks and in dips. Those at the Fermi level are averaged over about 0.1 eV, so beside a steep edge they take in its tail.", "The rest of the states lies in shells that aren't named, such as most elements' outer s, or in no orbital, as between the atoms. Most metals' empty p shells aren't projected on, so their neighbours' counts and shares take in part of that weight.", "The d shell of Ce is wide enough to take in part of the neighbours' states, so its weight in the filled states and at the Fermi level can be too high.", "These states are calculated without spin–orbit coupling, which would split Ce 4f.", "The remaining notes are on the crystal's structure and ground state.", "r²SCAN leaves the 4f electron of trivalent Ce at the Fermi level, which can make an insulator a metal. A partly filled 4f shell has several states in r²SCAN, and a calculation can end in one that is up to 0.1 eV per atom above the lowest.", "r²SCAN can give a metal moments that are too large, or that the real one lacks, and can choose the wrong order."], "caution": "The crystal's structure or ground state is in some doubt; see the notes after the results.", "structure": {"cell": {"a": 5.556, "b": 5.592, "c": 11.664, "alpha": 81.25, "beta": 85.92, "gamma": 60.23}, "sites": [["Ce", "2i", 0.3336, 0.3515, 0.9608], ["Ce", "2i", 0.3414, 0.4529, 0.6476], ["Mo", "2i", 0.0104, 0.8558, 0.4076], ["Mo", "2i", 0.3284, 0.2087, 0.4136], ["Al", "1a", 0, 0, 0], ["Al", "2i", 0.1657, 0.1015, 0.209], ["Al", "2i", 0.1672, 0.5921, 0.2074], ["Al", "2i", 0.3378, 0.9041, 0.791], ["C", "1g", 0, 0.5, 0.5], ["C", "2i", 0.3257, 0.8458, 0.5003]], "relaxed_in": "r²SCAN", "starting_structure": "a calculated one from the Open Quantum Materials Database"}, "values": {"filled_shells": {"Ce 5d": {"electrons_per_atom": 2.5, "centre_eV": -2.38, "lower_mark_eV": -6.4, "upper_mark_eV": -0.4}, "Ce 4f": {"electrons_per_atom": 1.0, "centre_eV": -0.52, "lower_mark_eV": -2.3, "upper_mark_eV": -0.1}, "Mo 4d": {"electrons_per_atom": 5.1, "centre_eV": -2.93, "lower_mark_eV": -6.8, "upper_mark_eV": -0.5}, "Al 3p": {"electrons_per_atom": 2.1, "centre_eV": -2.78, "lower_mark_eV": -6.6, "upper_mark_eV": -0.7}, "C 2p": {"electrons_per_atom": 3.0, "centre_eV": -4.27, "lower_mark_eV": -5.5, "upper_mark_eV": -2.3}}, "states_at_the_fermi_level_per_eV_per_atom": 0.76, "mean_states_per_eV_per_atom_in_ranges_from_the_fermi_level": {"−1.5 to 0 eV": 0.67, "−0.3 to 0 eV": 0.8, "0 to 0.3 eV": 0.9, "0 to 1.5 eV": 2.06}, "shares_at_the_fermi_level_percent": {"Ce 4f": 44, "Mo 4d": 24, "Ce 5d": 14, "Al 3p": 11, "C 2p": 3, "the rest": 4}, "states_at_the_fermi_level_per_eV_per_atom_of_its_element": {"Ce 5d": 0.46, "Ce 4f": 1.51, "Mo 4d": 0.84, "Al 3p": 0.21, "C 2p": 0.11}}, "ground_state": {"method": "r²SCAN", "program": "our DFT code", "energy_above_hull_meV_per_atom": 0, "magnetic_order": "ferromagnetic", "kind_of_order_is_decided_in_this_method": false}, "notes_on_the_results": {"notes": ["Within 1.5 eV of the Fermi level the density of states, per eV and atom and averaged over about 0.1 eV, is highest (3.21) at +0.80 eV. Within 1.5 eV of the Fermi level it is lowest (0.51) at −0.75 eV.", "The remaining notes are on the crystal's structure and ground state.", "The magnetic order is undecided, since the lowest states are too close to rank with confidence."]}, "run_times": {"this_property": ["Our DFT code, r²SCAN single point with density of states (18 atoms, 192 k-points, 1,176-point k-mesh for the density of states, spin-polarised): 11 min on 16 vCPUs (AMD EPYC)."]}}